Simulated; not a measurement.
{"step": "O–H → H on another O, sought towards the channel's middle, in a cell of charge +1", "site": "one of the stack's own O atoms", "place": "1.8 Å into the amorphous HfO₂ from interface 1, amorphous InGaZn₄O₇ under amorphous HfO₂", "stack": "amorphous HfO₂ on amorphous InGaZn₄O₇", "series": ["a proton's hop in amorphous HfO₂, towards the channel's middle, in a stack of amorphous HfO₂ on amorphous InGaZn₄O₇, by its depth at interface 1, amorphous InGaZn₄O₇ under amorphous HfO₂"], "model": "The clean cell has 263 atoms and is 11.0 × 11.0 Å in the plane. It repeats 14 Å of amorphous InGaZn₄O₇ and 12 Å of amorphous HfO₂, with no vacuum. The periodic stack has 14 Å of amorphous InGaZn₄O₇ and 12 Å of amorphous HfO₂, with two abrupt interfaces and no hydrogen. Both glasses were melted and quenched together, with walls to keep their cations from mixing, on the learned potential NEP89, and then annealed on the learned potential PET-MAD, while a restraint kept the layers from polarising along the normal. This one was chosen from 10 that r²SCAN relaxed, by their energies, gaps, built-in fields and odd coordinations. r²SCAN aged it by keeping whichever of 560 local disturbances lowered it, and relaxed its atoms and its period at a fixed area. It is one model of many possible local structures.", "method": "Plane-wave PAW DFT in our DFT code, with waves that fade out about a cutoff of 510 eV and end at 561, the one k-point (¼, ¼, ¼) and 0.01 eV of Gaussian smearing. A model of springs sketched routes for this step, with its possible partners and the sides from which they meet. A learned potential followed those, and proposed 2 routes. The meta-GGA r²SCAN took a single point at each one's top, and relaxed the ends of each, with all atoms free in a fixed lattice. It ran a climbing-image nudged elastic band of five inner images on 1 of them. The screened hybrid HSE06 then relaxed that route's ends and band again. The values in the double range-separated hybrid HISS are single points on HSE06's structures. A charge's periodic images are removed by this study's own solution of Komsa and Pasquarello's model for layered dielectrics. A band edge is the bulk's in the same functional, lined up by the potential in its layer. Every functional's start, top and end were solved with a search for lower electronic states. This is one step at one site of one model, and another mechanism can be lower. The energies have no vibrations, tunnelling or temperature.", "known_errors": "Against 10 measured activation energies of H₂'s reaction with dangling bonds and of the H's loss, with zero-point terms, HSE06 was 0.35 eV off on average (16% of their size). That missed our marks, but beat predicting no change between like cases. The others' mean misses were: HISS 0.36 eV (17%), r²SCAN 0.39 eV (18%). At the Si and Ge of a channel, its barriers counted from H₂ in the gas were on average 0.33 eV too low (21%), and its energies to free an H atom 0.48 eV too high (18%). Some of the measured barriers count from H₂ dissolved in the oxide, which could move that first error by 0.1 eV (6%) either way. Those are all in Si, SiGe, SiC or SiO₂, and no other material's, passivant's or step's energy was checked. In 162 cases drawn at random, a wider search from another seed found a top over 0.1 eV lower in r²SCAN for 11, by up to 1.05 eV (65% of its barrier). In 124 cases, VASP's r²SCAN barrier on the same structures differed by 0.01 eV on average (0.9%).", "conventions": "The reaction energy is the end's less the start's. Each is this route's own local minimum, with the reactants or the products side by side, and their lowest form can lie well under it. Atoms keep their numbers in the clean stack, but for added ones and the site's own H, which follow those, and z runs across the layers. Each near atom is given in one periodic image, so a bond may cross the cell's edge. An IAO charge is an atom's charge in our DFT code's intrinsic atomic orbitals. This thin cell's gap is wider than the bulk's, so it can hold a carrier on atoms that it would leave in a thick layer.", "bonds_in_HSE06": {"broken": ["O131–Hf168", "Hf170–O238", "O238–H264"], "formed": ["O131–H264"]}, "barrier_eV": {"HSE06": 0.34, "HISS": 0.34, "r²SCAN": 0.36}, "reverse_barrier_eV": {"HSE06": 0.37, "HISS": 0.41, "r²SCAN": 0.34}, "reaction_energy_eV": {"HSE06": -0.03, "HISS": -0.07, "r²SCAN": 0.03}, "agreement_of_the_functionals": {"spread_of_the_barrier": "0.02 eV, or 6% of HSE06's barrier", "all_give_the_reaction_energy_one_sign": false}, "paths": {"HSE06": {"distance_along_it_angstrom": [0.0, 0.63, 1.3, 1.91, 2.54, 3.19, 3.78], "uncorrected_energy_eV": [0.0, 0.09, 0.32, 0.34, 0.28, 0.01, -0.01], "lengths_angstrom": {"O131–Hf168": [2.26, 2.29, 2.37, 2.62, 2.96, 3.12, 3.23], "O131–H264": [2.73, 2.37, 1.74, 1.49, 1.4, 0.99, 0.99], "Hf170–O238": [2.31, 2.32, 2.34, 2.57, 2.96, 2.96, 3.27], "O238–H264": [0.96, 0.96, 0.97, 1.02, 1.05, 1.56, 1.55]}}, "r²SCAN": {"distance_along_it_angstrom": [0.0, 0.61, 1.42, 1.99, 2.59, 3.17, 3.72], "uncorrected_energy_eV": [0.0, 0.09, 0.35, 0.37, 0.32, 0.06, 0.04], "lengths_angstrom": {"O131–Hf168": [2.26, 2.3, 2.39, 2.67, 2.94, 3.12, 3.22], "O131–H264": [2.73, 2.37, 1.62, 1.48, 1.29, 0.99, 0.99], "Hf170–O238": [2.31, 2.32, 2.34, 2.59, 2.93, 2.86, 3.21], "O238–H264": [0.97, 0.96, 0.99, 1.03, 1.13, 1.62, 1.58]}}}, "hydrogen's_vibrations_in_r²SCAN": {"moving_atoms_with_all_others_held": ["H264"], "harmonic_modes_per_cm": {"start": [681, 855, 3571], "top": [885, 1255, 2382], "end": [839, 1116, 3035]}, "note": "The top's unstable mode needs atoms that are held here, so it isn't among these, and the top's zero-point term keeps a mode too many.", "zero_point_energy_to_add_eV": {"barrier": {"H": -0.036, "D": -0.026}, "reverse_barrier": {"H": -0.029, "D": -0.021}, "reaction_energy": {"H": -0.007, "D": -0.005}}}, "rates": {"about": "Estimates as (kT/h) exp(−barrier/kT), with any zero-point term above, and with no entropy or tunnelling. They are for atoms that already lie as at that end, so the supply of a reactant isn't in them. A barrier under 0.15 eV has none, nor has a path with no top between its ends, or an end that is held or that lies over a dip. The isotope ratio is from the harmonic partition functions of the modes above. An error of 0.1 eV is a factor of 18 at 125 °C, and of 6 at 400 °C.", "forward at 125 °C": {"log10_per_second": {"HSE06": 9.1, "HISS": 9.1, "r²SCAN": 8.8}, "spread_in_decades": 0.3, "rate_over_that_with_D_for_every_moving_H": 1.5}, "forward at 400 °C": {"log10_per_second": {"HSE06": 10.9, "HISS": 10.9, "r²SCAN": 10.7}, "spread_in_decades": 0.2, "rate_over_that_with_D_for_every_moving_H": 1.3}, "reverse at 125 °C": {"log10_per_second": {"HSE06": 8.6, "HISS": 8.1, "r²SCAN": 9.0}, "spread_in_decades": 0.9, "rate_over_that_with_D_for_every_moving_H": 1.3}, "reverse at 400 °C": {"log10_per_second": {"HSE06": 10.6, "HISS": 10.3, "r²SCAN": 10.8}, "spread_in_decades": 0.5, "rate_over_that_with_D_for_every_moving_H": 1.2}}, "electrons_in_HSE06": {"gap of amorphous InGaZn₄O₇, eV": 2.47, "start": {"iao_charges": {"H264": 0.36, "O131": -0.84, "O238": -0.72}}, "top": {"iao_charges": {"H264": 0.34, "O131": -0.87, "O238": -0.78}}, "end": {"iao_charges": {"H264": 0.35, "O131": -0.79, "O238": -0.79}}}, "ends_in_HSE06": {"start": [{"atom": "H264", "bonds_angstrom": {"O238": 0.963}}, {"atom": "O131", "bonds_angstrom": {"Ga6": 1.843, "Hf168": 2.263, "Hf162": 2.315}, "bond_angles_degrees": [92.8, 105.5, 120.7]}, {"atom": "O238", "bonds_angstrom": {"H264": 0.963, "Hf168": 2.182, "Hf145": 2.215, "Hf170": 2.309}, "bond_angles_degrees": [89.1, 103.0, 106.7, 107.5, 109.6, 132.1]}], "end": [{"atom": "H264", "bonds_angstrom": {"O131": 0.99}}, {"atom": "O131", "bonds_angstrom": {"H264": 0.99, "Ga6": 1.857, "Hf162": 2.208}, "bond_angles_degrees": [90.9, 112.6, 120.7]}, {"atom": "O238", "bonds_angstrom": {"Hf168": 1.981, "Hf145": 2.046}, "bond_angles_degrees": [142.7]}]}, "near_atoms_in_HSE06_angstrom": {"start": {"H264": [-1.36, 0.59, 0.06], "O238": [-0.65, 0.83, 0.66], "O131": [0.56, -1.32, -0.3], "Ga6": [-0.43, -0.66, -1.71], "Hf168": [-0.05, -0.91, 1.84], "O201": [-0.58, 1.21, -1.94], "Hf145": [0.52, 2.44, -0.31], "O236": [2.17, 1.42, -0.94], "O254": [-1.26, -2.39, 0.94], "O139": [1.45, 0.61, 2.51], "O142": [-2.19, -1.23, -1.73], "O250": [-1.43, 0.2, 2.87], "O225": [-1.51, 3.01, 0.06], "Hf175": [3.36, -0.17, -0.58], "Hf162": [0.01, -3.56, -0.15], "Hf170": [-2.18, 2.0, 1.94], "Zn46": [-2.31, 2.26, -1.6], "O104": [0.37, -1.28, -3.26], "O71": [0.98, 3.12, 1.5], "O210": [3.23, -2.01, 0.05], "O245": [-3.59, 0.9, 0.51], "Hf174": [-3.96, -0.61, -0.88], "O127": [1.45, -3.88, -1.65], "Zn50": [0.7, -3.26, -3.32], "Zn37": [3.31, -3.0, -1.85]}, "top, those over 0.1 Å from the start": {"H264": [0.0, 0.0, 0.0], "O238": [-0.35, 0.73, 0.62], "O131": [0.5, -1.31, -0.52], "Ga6": [-0.55, -0.65, -1.9], "Hf168": [-0.06, -0.87, 2.0], "O139": [1.48, 0.61, 2.65], "O142": [-2.28, -1.26, -1.87], "O104": [0.34, -1.29, -3.39]}, "end, those over 0.1 Å from the start": {"H264": [0.55, -0.91, -0.28], "O238": [0.08, 0.38, 0.45], "O131": [0.57, -1.62, -0.97], "Ga6": [-0.61, -0.65, -2.03], "Hf168": [0.0, -0.74, 2.08], "O201": [-0.6, 1.19, -2.08], "Hf145": [0.57, 2.25, -0.23], "O236": [2.28, 1.41, -1.0], "O254": [-1.04, -2.27, 0.97], "O139": [1.5, 0.61, 2.81], "O142": [-2.3, -1.28, -1.91], "O250": [-1.38, 0.42, 2.89], "O225": [-1.45, 2.8, 0.14], "Hf170": [-2.24, 2.09, 2.0], "O104": [0.32, -1.29, -3.51], "O210": [3.1, -1.96, 0.09], "O127": [1.44, -4.0, -1.69]}}, "run_times": ["r²SCAN relaxation in our DFT code (263 atoms): 108 s on 16 vCPUs (AMD EPYC).", "r²SCAN single point with a search for lower states in our DFT code, 4 runs (263 to 264 atoms): 173 to 413 s each on 32 vCPUs (AMD EPYC, Intel Xeon).", "sketches of the reaction's routes from a model of springs: 4 s on 2 vCPUs (AMD EPYC).", "searches for saddles and their ends with a learned potential, and not DFT (264 atoms): 24 s on one shared H100.", "r²SCAN single point in our DFT code, 2 runs (264 atoms): 99 to 108 s each on 16 vCPUs (AMD EPYC).", "r²SCAN relaxation of a reaction's end in our DFT code, 4 runs (264 atoms): 319 to 361 s each on 16 vCPUs (AMD EPYC).", "r²SCAN elastic band in our DFT code (264 atoms): 1,024 s on 32 vCPUs (AMD EPYC).", "HSE06 relaxation in our DFT code (263 atoms): 42 s on one H200.", "HSE06 single point with a search for lower states in our DFT code (263 atoms): 1,211 s on 32 vCPUs (AMD EPYC).", "HSE06 relaxation of a reaction's end in our DFT code (264 atoms): 26 s on one H100.", "HSE06 relaxation of a reaction's end in our DFT code (264 atoms): 30 s on one H200.", "HSE06 elastic band in our DFT code (264 atoms): 149 s on one H200.", "HSE06 single point with a search for lower states in our DFT code, 2 runs (264 atoms): 65 to 69 s each on one H200.", "HSE06 single point with a search for lower states in our DFT code (264 atoms): 63 s on one H100.", "HISS single point with a search for lower states in our DFT code (264 atoms): 88 s on one H200.", "HISS single point with a search for lower states in our DFT code (263 atoms): 1,617 s on 32 vCPUs (AMD EPYC).", "HISS single point with a search for lower states in our DFT code, 2 runs (264 atoms): 87 s each on one H100.", "r²SCAN displacements of hydrogen in our DFT code, 3 runs (264 atoms): 344 to 463 s each on 16 vCPUs (AMD EPYC)."]}